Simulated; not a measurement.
{"series": "A metal's adatom takes a ligand from the terrace and desorbs (the metal and its face: Au on Au(111); the element that it takes: Cl; the atoms of that element that it already has: 1; its other ligands, which are O atoms: 0)", "what_changes": "the atoms of that element on the cell's terrace", "about": "These values are gathered from the members' own records, and the series may have further members that aren't given here. A pair of members is compared in the methods that have both. The methods disagree on it if two put it in opposite orders, each by more than any stated margin, and it's otherwise too close to tell if one is within that margin. Signs are counted likewise. A percentage is null where the mean size is within the margin. Agreement between methods doesn't show that they're right.", "quantities": [{"quantity": "the barrier to the ligand's uptake, from the lowest earlier minimum, in eV", "methods_and_checks": ["Plane-wave PAW DFT on slabs in the DFT code, with no zero-point terms. A learned potential proposed the structures, r²SCAN+rVV10 converged them, and any other method is a single point on those. This sort of step hasn't been checked against measurements. In a related check of 14 measured bonds of H, O, Cl and I atoms to metals, r²SCAN+rVV10 overbound by a mean 12% (28% in the four with a halogen), where RPBE erred by 5%. RPBE has no dispersion term, so can put a state that dispersion binds, as it does a large adsorbed molecule, far too high. The methods' agreement is therefore also counted without it. Each member's path starts from just one arrangement. So a difference of several tenths of an eV, or as much as a barrier itself, may only reflect the side from which the ligand comes, or a missed path."], "members": [{"member": "1", "note": "Its own record lists a doubt. Its path ends 0.17 eV above the lowest adsorbed product found.", "r²SCAN+rVV10": 0.1, "rev-vdW-DF2": 0.09, "RPBE": 0.07}, {"member": "4", "note": "Its own record lists a doubt. Its saddle is very loose, or another motion's. At the barrier's saddle another adsorbed Cl moves most. The new bond forms over another saddle than the barrier's, which r²SCAN+rVV10 puts at +0.08 eV from the surface before the step.", "r²SCAN+rVV10": 0.12, "rev-vdW-DF2": 0.13, "RPBE": 0.33}, {"member": "6", "note": "Its own record lists a doubt.", "r²SCAN+rVV10": 0.13, "rev-vdW-DF2": 0.17, "RPBE": 0.32}], "agreement": {"margin": 0.03, "all methods but RPBE": {"on_each_member's_sign": {"agree": 3, "disagree": 0}, "on_each_pair's_order": {"agree": 0, "disagree": 0, "too_close_to_tell": 3}}, "all methods": {"on_each_member's_sign": {"agree": 3, "disagree": 0}, "on_each_pair's_order": {"agree": 0, "disagree": 0, "too_close_to_tell": 3}}, "rev-vdW-DF2 against r²SCAN+rVV10": {"on_each_member's_sign": {"agree": 3, "disagree": 0}, "on_each_pair's_order": {"agree": 0, "disagree": 0, "too_close_to_tell": 3}, "mean_difference": 0.0133, "mean_absolute_difference_as_percent_of_the_mean_size": 17.1, "mean_absolute_difference_in_changes_between_members_as_percent_of_their_mean_size": null}, "RPBE against r²SCAN+rVV10": {"on_each_member's_sign": {"agree": 3, "disagree": 0}, "on_each_pair's_order": {"agree": 0, "disagree": 0, "too_close_to_tell": 3}, "mean_difference": 0.123, "mean_absolute_difference_as_percent_of_the_mean_size": 122.9, "mean_absolute_difference_in_changes_between_members_as_percent_of_their_mean_size": null}}}, {"quantity": "the reaction energy of the ligand's uptake, to the lowest adsorbed product found, in eV", "methods_and_checks": ["Plane-wave PAW DFT on slabs in the DFT code, with no zero-point terms. A learned potential proposed the structures, r²SCAN+rVV10 converged them, and any other method is a single point on those. This sort of step hasn't been checked against measurements. In a related check of 14 measured bonds of H, O, Cl and I atoms to metals, r²SCAN+rVV10 overbound by a mean 12% (28% in the four with a halogen), where RPBE erred by 5%. RPBE has no dispersion term, so can put a state that dispersion binds, as it does a large adsorbed molecule, far too high. The methods' agreement is therefore also counted without it."], "members": [{"member": "1", "note": "Its own record lists a doubt.", "r²SCAN+rVV10": -0.42, "rev-vdW-DF2": -0.52, "RPBE": -0.74}, {"member": "4", "note": "Its own record lists a doubt.", "r²SCAN+rVV10": -0.6, "rev-vdW-DF2": -0.59, "RPBE": -0.47}, {"member": "6", "note": "Its own record lists a doubt.", "r²SCAN+rVV10": -0.82, "rev-vdW-DF2": -0.76, "RPBE": -0.62}], "agreement": {"margin": 0.03, "all methods but RPBE": {"on_each_member's_sign": {"agree": 3, "disagree": 0}, "on_each_pair's_order": {"agree": 3, "disagree": 0}}, "all methods": {"on_each_member's_sign": {"agree": 3, "disagree": 0}, "on_each_pair's_order": {"agree": 1, "disagree": 2}}, "rev-vdW-DF2 against r²SCAN+rVV10": {"on_each_member's_sign": {"agree": 3, "disagree": 0}, "on_each_pair's_order": {"agree": 3, "disagree": 0}, "mean_difference": -0.01, "mean_absolute_difference_as_percent_of_the_mean_size": 9.2, "mean_absolute_difference_in_changes_between_members_as_percent_of_their_mean_size": 40.0}, "RPBE against r²SCAN+rVV10": {"on_each_member's_sign": {"agree": 3, "disagree": 0}, "on_each_pair's_order": {"agree": 1, "disagree": 2}, "mean_difference": 0.00333, "mean_absolute_difference_as_percent_of_the_mean_size": 35.3, "mean_absolute_difference_in_changes_between_members_as_percent_of_their_mean_size": 130.0}}}, {"quantity": "the desorption energy of the lowest adsorbed product found, in eV", "methods_and_checks": ["Plane-wave PAW DFT on slabs in the DFT code, with no zero-point terms. A learned potential proposed the structures, r²SCAN+rVV10 converged them, and any other method is a single point on those. This sort of step hasn't been checked against measurements. In a related check of 14 measured bonds of H, O, Cl and I atoms to metals, r²SCAN+rVV10 overbound by a mean 12% (28% in the four with a halogen), where RPBE erred by 5%. RPBE has no dispersion term, so can put a state that dispersion binds, as it does a large adsorbed molecule, far too high. The methods' agreement is therefore also counted without it."], "members": [{"member": "1", "note": "Its own record lists a doubt.", "r²SCAN+rVV10": 2.99, "rev-vdW-DF2": 2.47, "RPBE": 1.26}, {"member": "4", "note": "Its own record lists a doubt.", "r²SCAN+rVV10": 2.93, "rev-vdW-DF2": 2.47, "RPBE": 1.14}, {"member": "6", "note": "Its own record lists a doubt.", "r²SCAN+rVV10": 2.94, "rev-vdW-DF2": 2.5, "RPBE": 1.14}], "agreement": {"margin": 0.03, "all methods but RPBE": {"on_each_member's_sign": {"agree": 3, "disagree": 0}, "on_each_pair's_order": {"agree": 0, "disagree": 0, "too_close_to_tell": 3}}, "all methods": {"on_each_member's_sign": {"agree": 3, "disagree": 0}, "on_each_pair's_order": {"agree": 0, "disagree": 0, "too_close_to_tell": 3}}, "rev-vdW-DF2 against r²SCAN+rVV10": {"on_each_member's_sign": {"agree": 3, "disagree": 0}, "on_each_pair's_order": {"agree": 0, "disagree": 0, "too_close_to_tell": 3}, "mean_difference": -0.473, "mean_absolute_difference_as_percent_of_the_mean_size": 16.0, "mean_absolute_difference_in_changes_between_members_as_percent_of_their_mean_size": 133.3}, "RPBE against r²SCAN+rVV10": {"on_each_member's_sign": {"agree": 3, "disagree": 0}, "on_each_pair's_order": {"agree": 2, "disagree": 0, "too_close_to_tell": 1}, "mean_difference": -1.77, "mean_absolute_difference_as_percent_of_the_mean_size": 60.0, "mean_absolute_difference_in_changes_between_members_as_percent_of_their_mean_size": 116.7}}}, {"quantity": "the reaction energy, to the product in the gas, in eV", "methods_and_checks": ["Plane-wave PAW DFT on slabs in the DFT code, with no zero-point terms. A learned potential proposed the structures, r²SCAN+rVV10 converged them, and any other method is a single point on those. This sort of step hasn't been checked against measurements. In a related check of 14 measured bonds of H, O, Cl and I atoms to metals, r²SCAN+rVV10 overbound by a mean 12% (28% in the four with a halogen), where RPBE erred by 5%. RPBE has no dispersion term, so can put a state that dispersion binds, as it does a large adsorbed molecule, far too high. The methods' agreement is therefore also counted without it."], "members": [{"member": "1", "note": "Its own record lists a doubt.", "r²SCAN+rVV10": 2.56, "rev-vdW-DF2": 1.95, "RPBE": 0.51}, {"member": "4", "note": "Its own record lists a doubt.", "r²SCAN+rVV10": 2.33, "rev-vdW-DF2": 1.88, "RPBE": 0.67}, {"member": "6", "note": "Its own record lists a doubt.", "r²SCAN+rVV10": 2.12, "rev-vdW-DF2": 1.74, "RPBE": 0.52}], "agreement": {"margin": 0.03, "all methods but RPBE": {"on_each_member's_sign": {"agree": 3, "disagree": 0}, "on_each_pair's_order": {"agree": 3, "disagree": 0}}, "all methods": {"on_each_member's_sign": {"agree": 3, "disagree": 0}, "on_each_pair's_order": {"agree": 1, "disagree": 1, "too_close_to_tell": 1}}, "rev-vdW-DF2 against r²SCAN+rVV10": {"on_each_member's_sign": {"agree": 3, "disagree": 0}, "on_each_pair's_order": {"agree": 3, "disagree": 0}, "mean_difference": -0.48, "mean_absolute_difference_as_percent_of_the_mean_size": 20.5, "mean_absolute_difference_in_changes_between_members_as_percent_of_their_mean_size": 52.3}, "RPBE against r²SCAN+rVV10": {"on_each_member's_sign": {"agree": 3, "disagree": 0}, "on_each_pair's_order": {"agree": 1, "disagree": 1, "too_close_to_tell": 1}, "mean_difference": -1.77, "mean_absolute_difference_as_percent_of_the_mean_size": 75.7, "mean_absolute_difference_in_changes_between_members_as_percent_of_their_mean_size": 102.3}}}]}